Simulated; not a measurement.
{"formula": "Bi12CrO20", "space_group": "I23", "property": "relaxed structure and formation energy", "method": {"name": "r²SCAN+U (U = 1 eV on Cr)", "program": "dft", "known_error": "On oxides and halides with a U in our tests, it missed measured formation enthalpies by 0.03 eV per atom and volumes by 1% on average. Its competing phases and elements may have used any of our builds. Put on one zero, their energies agreed within 0.13 meV per atom in nine of ten, but about one magnetic run in fifty ended in another state."}, "notes": ["A learned potential took the relaxation's first steps, and DFT finished it. No distortion of lower symmetry was looked for, except any that an order of spins or orbitals brings, so the crystal may be unstable against one.", "The values with spin–orbit coupling rest on a further run, with no atom moved and the spins started along c. All the others leave it out. In our tests on four compounds of Pb, formation energies lay 0.12 eV per atom below measured enthalpies on average without the coupling, and 0.03 below with it.", "The hull is built from a list of measured and predicted phases of these elements, in the same method. Most of those were relaxed by a learned potential and then loosely by DFT, which in a few left the potential's cell as it was.", "The energies of the metals with a U, and of O₂, F₂ and Cl₂, each have a shift that is fitted to measured formation enthalpies.", "A label such as O1 counts that element's sites, in the structure's order.", "The formation energy is relative to rhombohedral Bi, Cr's fitted energy and O₂'s fitted energy.", "Our list of phases has no other structure of this formula, so none was compared.", "In our tests on oxides, the gap in r²SCAN with a U missed measured ones by 0.5 eV on average, and was about as often too wide as too narrow.", "With spin–orbit coupling a gap in r²SCAN+U is usually too narrow, so it needn't be nearer the real one than the gap without.", "r²SCAN+U can choose the wrong magnetic order, or give one to a crystal that really has none."], "caution": "Some of these results are doubtful; see the notes after them.", "values": {"formation_energy_eV_per_atom": -1.447, "energy_above_hull_meV_per_atom": 1, "band_gap_eV": 1.65, "gap_is_direct": false, "least_direct_gap_eV": 1.69, "density_g_per_cm3": 9.02, "volume_Å3_per_atom": 16.06, "magnetic_order": "ferromagnetic", "kind_of_order_is_decided_in_this_method": false, "net_moment_μB_per_formula_unit": 2.0, "formation_energy_with_spin_orbit_eV_per_atom": -1.292, "band_gap_with_spin_orbit_eV": 1.31, "dimensions_of_bonding": 3, "is_polar": false, "nearest_neighbours_Å": {"Cr–O": 1.78, "Bi–O": 2.08}, "neighbours": {"Bi": "5 O (3 at 2.08 to 2.22 and 2 at 2.60 to 2.64 Å) [1 more O at 3.11 Å]", "Cr": "4 O at 1.78 Å [CrO₄ tetrahedron]", "O1": "1 Cr at 1.78 Å and 3 Bi at 2.64 Å", "O2": "3 Bi at 2.22 Å", "O3": "3 Bi (1 at 2.08, 1 at 2.22 and 1 at 2.60 Å, the nearest two 120° apart)"}, "shortest_distances_of_other_pairs_Å": {"Bi–Bi": 3.61, "Bi–Cr": 3.72}, "lowest_mixture_of_other_formulas": [{"formula": "Bi2O3", "space_group": "P2_1/c", "share_of_atoms": 0.556, "formation_energy_eV_per_atom": -1.373, "structure_is_from": "the Materials Project"}, {"formula": "Bi14CrO24", "space_group": "P1", "share_of_atoms": 0.394, "formation_energy_eV_per_atom": -1.435, "structure_is_from": "the Materials Project"}, {"formula": "Cr2O3", "space_group": "R-3c", "share_of_atoms": 0.051, "formation_energy_eV_per_atom": -2.375, "structure_is_from": "the Materials Project"}], "energy_above_that_mixture_meV_per_atom": 1}, "structure": {"cell": {"a": 10.196}, "sites": [["Bi", "24f", 0.0167, 0.1764, 0.6813], ["Cr", "2a", 0, 0, 0], ["O", "8c", 0.1007, 0.1007, 0.1007], ["O", "8c", 0.3047, 0.3047, 0.3047], ["O", "24f", 0.0123, 0.3667, 0.2519]], "relaxed_in": "r²SCAN+U (U = 1 eV on Cr)", "before_relaxation": {"source": "a guess, made by putting other elements into another crystal's structure, and relaxing or resizing it with learned potentials", "space_group": "I23", "cell": {"a": 10.203}, "sites": [["Bi", "24f", 0.0187, 0.1758, 0.6795], ["Cr", "2a", 0, 0, 0], ["O", "8c", 0.0999, 0.0999, 0.0999], ["O", "8c", 0.3017, 0.3017, 0.3017], ["O", "24f", 0.0081, 0.3689, 0.2538]]}}, "notes_on_the_results": {"notes": ["Another state ties with parallel spins, which are shown by convention.", "Through its 5 O, Bi shares an edge with 1 Bi, and corners with 8 Bi (Bi–O–Bi 106 to 120°) and 1 Cr. Through its 4 O, Cr shares corners with 12 Bi.", "The relaxed crystal is itself among the listed phases, one built by analogy with a form of Bi₁₂ZnO₂₀.", "The magnetic order is undecided, since the lowest states are too close to rank with confidence. The spins lie 8.8 Å or more apart and hardly couple, so they would be paramagnetic at all but the lowest temperatures.", "Occupations of the d shells' natural orbitals, out of 1 for each spin, with U = 1 eV on Cr: Cr, majority 0.97 × 2, 0.36 × 3 and minority 0.29 × 3, 0.19 × 2.", "The electrons with a U may settle in several states, and this is the lowest that a search found in this cell.", "The band gap runs from the top of the valence bands at P in the majority spin to the bottom of the conduction bands at H in the other. The least direct gap within one spin lies at H.", "Its band edges weren't searched for again with spin–orbit coupling, so its gap with that may be too wide."]}, "run_times": {"relaxation_and_ground_state": ["The learned potential PET-OMat, first guess at the structure, which DFT may not use (33 atoms): 8 s on 4 vCPUs (AMD EPYC).", "r²SCAN+U single point, 7 runs (33 atoms): from 21 s (3×3×3 k-mesh, light settings) to 44 s (3×3×3 k-mesh, spin-polarised) on 4 vCPUs (Intel Xeon), summing to 4.2 min.", "r²SCAN+U single point, 2 runs (66 atoms, spin-polarised, light settings): 18 s (2×2×2 k-mesh) and 22 s (8 k-points) on 16 vCPUs (Intel Xeon).", "r²SCAN+U search for the lowest filling of the orbitals, 2 runs (33 atoms, 2×2×2 k-mesh, spin-polarised, light settings): 27 to 34 s each on 4 vCPUs (Intel Xeon).", "r²SCAN+U relaxation, 4 runs (spin-polarised): from 21 s (33 atoms, 3×3×3 k-mesh, 8 steps) to 2.8 min (66 atoms, 64 k-points, 2 steps) on 16 vCPUs, summing to 5.0 min.", "r²SCAN+U single point with band energies, 4 runs (33 atoms, spin-polarised): from 28 s (3×3×3 k-mesh, bands at 12 k-points) to 1.7 min (128 k-points, bands at 9 k-points) on 16 vCPUs (Intel Xeon), summing to 4.8 min.", "r²SCAN+U+SOC single point with band energies (33 atoms, 3×3×3 k-mesh, bands at 12 k-points): 2.4 min on 16 vCPUs (Intel Xeon).", "Together these used 3.8 vCPU-hours."]}}